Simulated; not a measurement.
{"property": "capture of carriers at a defect's level", "host": "wurtzite AlN", "formula": "AlN", "space_group": "P6_3mc", "defect": "Hf on a site of Al next to an interstitial N", "symbol": "Hf_Al–N_i", "level": "(-1/-2)", "method": "Every value is calculated by DFT, and not measured, in our plane-wave PAW DFT code. Each is under its method's name: the screened hybrid HSE06; DD-r²SCAN, which is r²SCAN with a share of 1/ε∞ = 0.236 of unscreened exact exchange; the middle-range hybrid HISS; or plain r²SCAN, whose gap is too narrow. The cell has 160 sites, on r²SCAN's lattice, with one mean-value k-point and smooth cutoffs centred on 480 eV (HSE06 and HISS) and 510 eV (DD-r²SCAN and r²SCAN). Each charge's start came from a search of many sites, shapes and spins in r²SCAN and HSE06, on an earlier build, or from further HSE06 relaxations that bettered it. HSE06 relaxed those starts. To find two states that a downhill path joins, one charge's structure is then given the other charge and relaxed. Each method relaxed both states at those spins, and followed each along the line through the minima, with closed shells kept unpolarised. Lower electronic states were searched for at both minima's structures, and not at the other points. The points take a looser SCF tolerance than the default, which moved a test's energy by under 0.2 meV. Where the carrier leaves its orbital on the defect, the difference of the two curves is extended as a straight line. Levels have Kumagai and Oba's correction (Phys. Rev. B 89, 195205), and count from that method's own band edges. The ions beyond the cell are added, as a second vibration that a point charge displaces, to the relaxation energies, Huang–Rhys factors, light, barriers and cross-sections. Cross-sections follow Alkauskas, Yan and Van de Walle (Phys. Rev. B 90, 075202), on each method's anharmonic curves. All take HSE06's electron–phonon coupling with the bands within 26 meV of the edge, uncorrected for the cell's charge, and a point charge's Sommerfeld factor at HSE06's harmonic mean mass. That analysis is by our own code. There is no spin–orbit coupling, dispersion term, vibrational entropy or narrowing of the gap by vibrations.", "lab_check": {"result": "This kind missed most of the marks that were set before it was compared with measurements. Only its levels passed. The figures are HSE06's, mostly for Si, Ge and GaN, and no gate oxide or silicon nitride was checked.", "levels": "Passed in HSE06 and DD-r²SCAN, and missed in the other two. 55 of 57 were found, and missed by 0.13 eV on average (10% of the gap), and by up to 0.67. DD-r²SCAN's missed by 0.13, HISS's by 0.18 and r²SCAN's by 0.28. Differences within a host missed by 0.14 eV, which is 90% of their mean size, though those over 0.2 eV had the right sign in 93% of pairs. The only three in oxides (Ga₂O₃ and ZnO) were all about 0.4 eV too shallow (34 to 71% of their depth). HSE06's gaps of GaN and AlN are 8% too narrow, and the other hybrids' 5 to 16% too wide. Oxides' gaps may be further off.", "relaxation_energies": "Missed. 20 were too large by 0.17 eV on average (53% of the measured mean), as an offset and not a factor, and the other hybrids' were larger still. In GaN about 0.07 eV of that comes from how the measured ones are defined. Changes within a host were good to 28%, and those over 0.1 eV had the right sign in 96% of pairs. Ten phonon energies were 37% too low, largely as they leave out the ions beyond the cell.", "light": "Missed. All 16 energies were too low, by 0.45 eV on average (17%; DD-r²SCAN's missed by 12% and HISS's by 11%) and by up to 1.3 in ZnO, though changes over 0.2 eV within a host all had the right sign. Ten widths in GaN were within 11% on average, but their order was unreliable.", "cross_sections": "Missed badly. 30 of 44 got a value. The 16 that release under three times their relaxation energy were off by a median factor of 10, and by up to 10⁵. The other 14 were off by a median factor of about 6,000, and by up to 10¹⁰ or more, nearly all too low, as were all 7 at attractive centres.", "barriers": "Missed. The cross-sections' own had a value for only 11, which missed by 0.02 eV on average, or as much as their size. Of the 16 classical barriers on the curves, 8 were under 0.1 eV, and the rest were 0.12 to 2.3 eV. So a high barrier or a small cross-section here doesn't show that the real capture is slow."}, "known_error": "A random sample, of 69 levels of 25 defects, was repeated in HSE06 in a cell about twice as large, at one k-point. In gaps over 2 eV the levels moved by 0.3% of the gap on average, the relaxation energies by 1.5% of their mean and the barriers by 5% of theirs. In narrower gaps those were 1.3%, 7% and 27%, the last mostly in a few cases. Cross-sections typically moved under twofold, but at worst by over 10⁵ (in Ge). By the later, fuller set of those repeats, about one in nine distances between the minima, and one in seven Huang–Rhys factors, moved by 10% or more. Searching 26 crossings in all coordinates changed their barriers by about 20% of their mean, and lowered 5 by over 0.1 eV. In a small cell, VASP's HSE06 repeated 172 sums of the two relaxation energies to 0.3% of their mean in the wider gaps, and to 0.5% in the narrower. In one more it ended in another electronic state, and was 55% higher. A barrier that rests on an extended curve is rough. Searching 61 defects again, with three times the random moves, found a lower state at 7 of their 183 stable charges (4%).", "definitions": "Q is the mass-weighted distance along the straight line from the higher charge's minimum (x = 0) to the lower's (x = 1). A charge's relaxation energy is its energy at the other's structure above its own minimum. Its phonon energy is from the cell's curvature along Q about that minimum, and its Huang–Rhys factor counts the phonons in its relaxation. A barrier on the curves is the least classical energy at which the two states meet, with the carrier at its band's edge. Tunnelling or a crossing off the line can make a real activation energy far lower, and a repulsive centre's field adds to it. Marcus's is (released − λ)²/4λ, for the mean relaxation energy λ, where the two are within twofold. A capture is inverted if it releases more than the final charge's relaxation energy. Light's energies are vertical ones, between the level and that band's edge. They're given where they lie in the gap and both charges keep the carrier on the defect, and don't show that it glows. A width is at half height, for a Gaussian. It takes one vibration along the line for all those in the cell, and so is narrower than they would give wherever soft and stiff ones both take part. A cross-section is for direct capture by many phonons alone, into one final structure, and is the coefficient over √(3kT/m), with the density-of-states mass. It leaves out capture through excited or hydrogen-like states, other vibrations, Auger capture and light, so a real one can be far larger. The carrier is taken to be in its band, though many oxides trap holes by themselves. A host's atom between the sites, with an empty site beside it, has sometimes just swung aside by about 1 Å, with its bonds whole. A small v is a vacancy.", "notes_with_values_in_HSE06_unless_they_name_another_method": ["Some of these results are doubtful; see the notes after them."], "band_gap_eV": {"HSE06": 5.59, "DD-r²SCAN": 6.65, "HISS": 6.62, "r²SCAN": 4.91}, "level_above_valence_band_eV": {"HSE06": 3.23, "DD-r²SCAN": 3.78, "HISS": 3.7, "r²SCAN": 2.74}, "distance_between_the_minima_u½Å": {"HSE06": 1.53, "DD-r²SCAN": 1.56, "HISS": 1.6, "r²SCAN": 1.49}, "longest_move_of_an_atom_Å": {"HSE06": 0.18, "DD-r²SCAN": 0.19, "HISS": 0.21, "r²SCAN": 0.17}, "part_of_each_relaxation_energy_from_ions_beyond_the_cell_eV": 0.2, "states": [{"charge": -1, "net_spin_μB": 1, "structure_in_HSE06": "One Hf lies on a 4-fold site of Al, with 6 N at 2.07 to 2.90 Å. One N lies between the sites, with 5 Al at 1.95 to 2.20 Å, 3 N at 2.03 to 2.34 Å and 1 Hf at 2.18 Å. Those two atoms are 2.18 Å apart.", "relaxation_energy_eV": {"HSE06": 1.14, "DD-r²SCAN": 1.23, "HISS": 1.28, "r²SCAN": 1.03}, "phonon_energy_meV": {"HSE06": 59, "DD-r²SCAN": 61, "HISS": 61, "r²SCAN": 59}, "Huang_Rhys_factor": {"HSE06": 18.0, "DD-r²SCAN": 19.0, "HISS": 20.0, "r²SCAN": 16.0}}, {"charge": -2, "net_spin_μB": 0, "structure_in_HSE06": "One Hf lies on a 4-fold site of Al, with 5 N at 2.07 to 2.11 Å. One N lies between the sites, with 5 Al at 1.94 to 2.05 Å, 1 Hf at 2.11 Å and 3 N at 2.28 to 2.31 Å. Those two atoms are 2.11 Å apart.", "relaxation_energy_eV": {"HSE06": 1.38, "DD-r²SCAN": 1.47, "HISS": 1.54, "r²SCAN": 1.3}, "phonon_energy_meV": {"HSE06": 66, "DD-r²SCAN": 68, "HISS": 69, "r²SCAN": 66}, "Huang_Rhys_factor": {"HSE06": 19.0, "DD-r²SCAN": 20.0, "HISS": 21.0, "r²SCAN": 18.0}}], "electron_capture": {"reaction": "Hf_Al–N_i(-1) + e⁻ → Hf_Al–N_i(-2)", "centre": "repulsive", "energy_released_eV": {"HSE06": 2.37, "DD-r²SCAN": 2.86, "HISS": 2.92, "r²SCAN": 2.16}, "Marcus's_barrier_eV": {"HSE06": 0.24, "DD-r²SCAN": 0.43, "HISS": 0.4, "r²SCAN": 0.21}, "emitted_light_eV": {"HSE06": 0.99, "DD-r²SCAN": 1.4, "HISS": 1.38, "r²SCAN": 0.86}, "its_width_at_0_K_eV": {"HSE06": 0.75, "DD-r²SCAN": 0.78, "HISS": 0.79}, "absorbed_light_that_frees_the_carrier_eV": {"HSE06": 3.51, "DD-r²SCAN": 4.09, "HISS": 4.2, "r²SCAN": 3.19}, "direct_multiphonon_cross_section_at_300_K_cm²": {"HSE06": 3.2e-19, "DD-r²SCAN": 3.1e-20, "HISS": 4.3e-20, "r²SCAN": 5.4e-19}, "its_range_among_the_hybrids_in_decades": 1.0, "in_HSE06": {"coupling_eV_per_u½Å": 0.089, "coupling_taken_at": "Hf_Al–N_i(-1)", "Sommerfeld_factor_at_300_K": 0.0077, "coefficient_at_300_K_cm³_per_s": 6.8e-12, "cross_section_cm²": {"150 K": 4.8e-20, "450 K": 1.1e-18}, "its_activation_energy_near_300_K_eV": 0.07}}, "hole_capture": {"reaction": "Hf_Al–N_i(-2) + h⁺ → Hf_Al–N_i(-1)", "centre": "attractive", "energy_released_eV": {"HSE06": 3.23, "DD-r²SCAN": 3.78, "HISS": 3.7, "r²SCAN": 2.74}, "barrier_rests_on_an_extended_curve_in": "HSE06, DD-r²SCAN, HISS and r²SCAN", "Marcus's_barrier_eV": {"HSE06": 0.77, "DD-r²SCAN": 1.1, "HISS": 0.92, "r²SCAN": 0.54}, "emitted_light_eV": {"HSE06": 2.08, "DD-r²SCAN": 2.56, "HISS": 2.41, "r²SCAN": 1.71}, "its_width_at_0_K_eV": {"DD-r²SCAN": 0.63, "HISS": 0.65}, "absorbed_light_that_frees_the_carrier_eV": {"HSE06": 4.6, "DD-r²SCAN": 5.25, "HISS": 5.24, "r²SCAN": 4.04}, "doubts_on_the_cross_section": "An attractive centre often captures much faster through its hydrogen-like states.", "direct_multiphonon_cross_section_at_300_K_cm²": {"HSE06": 2.9e-20, "DD-r²SCAN": 7.6e-24, "HISS": 1.6e-22, "r²SCAN": 2.2e-18}, "its_range_among_the_hybrids_in_decades": 3.6, "in_HSE06": {"coupling_eV_per_u½Å": 0.033, "coupling_taken_at": "Hf_Al–N_i(-1)", "Sommerfeld_factor_at_300_K": 32.0, "coefficient_at_300_K_cm³_per_s": 2.7e-13, "cross_section_cm²": {"150 K": 2.4e-20, "450 K": 8.6e-20}, "its_activation_energy_near_300_K_eV": 0.04}}, "agreement_between_methods": {"the_level_lies": {"in the gap's upper half": "HSE06, DD-r²SCAN, HISS and r²SCAN"}, "the_lower_barrier_on_the_curves_is": {"the electron's": "HSE06, DD-r²SCAN, HISS and r²SCAN"}, "the_electron's_capture_is": {"inverted": "HSE06, DD-r²SCAN, HISS and r²SCAN"}, "the_hole's_capture_is": {"inverted": "HSE06, DD-r²SCAN, HISS and r²SCAN"}, "range_of_λ_among_the_hybrids_as_percent_of_its_mean": 11}, "atoms_in_HSE06": {"orbital_that_takes_the_carrier": "By Löwdin's projections at x = 0.5 and one k-point, which can make like atoms differ, it has 40% on N1 (mostly p), 30% on N2 (mostly p), 6% on Hf1 (mostly d) and 5% on N7 (mostly p), and 1% on the half of the atoms that is furthest from the defect.", "bonds_and_near_distances_that_change_most_Å_from_-1_to_-2": ["N1–N2 2.03 → 2.28", "Al5–N1 2.200 → 1.997", "Al4–N1 2.164 → 1.981", "Hf1–N1 2.184 → 2.113", "N7–Hf1 2.901 → 2.961", "Al5–N9 1.959 → 2.017", "N8–Al4 1.959 → 2.015"], "columns": "atom | place at x = 0, in Å from the defect's middle | move to x = 1, in Å | moments at x = 0 and 1, in μB | Bader charges likewise", "nearest_atoms": ["Hf1 | 0.82 -0.46 0.55 | 0.01 -0.01 -0.01 | 0.05 0.00 | 2.37 2.35", "N1 | -0.82 0.46 -0.55 | 0.14 -0.07 -0.10 | 0.40 0.00 | -1.93 -2.33", "Al1 | -2.14 1.25 -1.76 | 0.03 -0.02 0.09 | 0.02 0.00 | 2.50 2.50", "Al2 | -2.15 -0.49 0.57 | 0.03 0.07 -0.03 | 0.02 0.00 | 2.50 2.49", "Al3 | -0.65 2.13 0.58 | -0.05 -0.07 -0.04 | 0.02 0.00 | 2.50 2.49", "N2 | -2.44 1.44 0.19 | -0.06 0.02 0.05 | 0.32 0.00 | -2.16 -2.44", "N3 | -0.73 -1.76 0.14 | -0.01 0.00 0.04 | 0.01 0.00 | -2.25 -2.25", "N4 | 1.14 1.54 0.13 | 0.00 0.01 0.04 | 0.01 0.00 | -2.26 -2.26", "N5 | 0.90 -0.51 2.63 | 0.00 0.00 0.01 | 0.01 0.00 | -2.31 -2.33", "N6 | 2.56 -1.47 0.03 | 0.02 -0.01 -0.02 | 0.00 0.00 | -2.32 -2.33", "Al4 | -0.74 -1.34 -1.74 | 0.04 0.07 0.04 | 0.02 0.00 | 2.49 2.49", "Al5 | 0.80 1.33 -1.75 | -0.04 -0.06 0.04 | 0.01 0.00 | 2.49 2.49", "N7 | 0.91 -0.51 -2.35 | 0.06 -0.03 -0.07 | 0.04 0.00 | -2.45 -2.46", "N8 | -0.66 -3.19 -2.40 | 0.01 0.01 0.01 | 0.00 0.00 | -2.47 -2.47", "N9 | 2.44 2.19 -2.41 | -0.01 -0.01 0.01 | 0.00 0.00 | -2.47 -2.47"]}, "curves_in_HSE06": {"columns": "x | Q in u½Å | the cell's energy in eV above its own minimum, of Hf_Al–N_i(-1) | of Hf_Al–N_i(-2). Brackets mark a point that the curve leaves out, as one charge's electrons are changing their state there or before it, and a dash one that wasn't obtained.", "points": ["-1.73 | -2.66 | 2.266 | (5.918)", "-1.19 | -1.83 | 1.354 | (4.807)", "-0.77 | -1.19 | 0.597 | 3.437", "-0.38 | -0.58 | 0.143 | 2.172", "0.00 | 0.00 | 0.000 | 1.177", "0.25 | 0.38 | 0.061 | 0.672", "0.50 | 0.77 | 0.243 | 0.303", "0.75 | 1.15 | 0.542 | 0.077", "1.00 | 1.53 | (0.941) | 0.000", "1.34 | 2.05 | (1.406) | 0.146", "1.69 | 2.59 | – | 0.609", "2.03 | 3.11 | – | 1.412", "2.38 | 3.65 | – | 2.617"]}, "host_crystal": {"primitive_cell_Å": ["3.1071 0.0000 0.0000", "-1.5536 2.6908 0.0000", "0.0000 0.0000 4.9789"], "supercell_matrix": [[-4, 0, 0], [1, -2, 2], [2, 5, 0]], "nearest_image_Å": 12.4, "means_over_directions_in_r²SCAN": {"optical_permittivity": 4.24, "static_permittivity": 8.23, "mean_longitudinal_optical_phonon_meV": 113}, "masses_of_one_band_and_valley_in_HSE06": {"electron": {"density_of_states": 0.3, "harmonic_mean": 0.3}, "hole": {"density_of_states": 1.6, "harmonic_mean": 0.64}}}, "notes_on_the_results": {"notes_with_values_in_HSE06_unless_they_name_another_method": ["This Hf_Al–N_i(-1) lies 0.16 eV above the lowest that was found at that charge, and so is metastable. The level between the two charges' lowest states is at 3.39 eV from the valence band's edge.", "Hf_Al–N_i(-1) is never the lowest charge (a negative U), by at least 0.96 eV: 0 and -2 are equal at 4.34 eV from the valence band's edge.", "In HSE06 and r²SCAN the carrier changes its orbital on the defect between the minima. The curves keep to one orbital, so barriers beyond that change are less sure."]}, "run_times": ["HSE06 relaxation and search for lower electronic states in our DFT code, 4 runs (161 atoms): 17 to 46 s each on one H100.", "HSE06 in our DFT code: both charges' relaxations, the points of both curves, and the searches for lower electronic states (161 atoms): 138 s on one H100.", "HSE06 relaxation of the perfect supercell, and band edges in the primitive cell, in our DFT code (160 atoms): 16 s on one H200.", "HSE06 electron–phonon couplings with the band edges in our DFT code (161 atoms): 78 s on one H100.", "DD-r²SCAN in our DFT code: both charges' relaxations, the points of both curves, and the searches for lower electronic states (161 atoms): 167 s on one H100.", "DD-r²SCAN relaxation of the perfect supercell, and band edges in the primitive cell, in our DFT code (160 atoms): 17 s on one H200.", "HISS in our DFT code: both charges' relaxations, the points of both curves, and the searches for lower electronic states (161 atoms): 187 s on one H100.", "HISS relaxation of the perfect supercell, and band edges in the primitive cell, in our DFT code (160 atoms): 34 s on one H200.", "r²SCAN in our DFT code: both charges' relaxations, the points of both curves, and the searches for lower electronic states (161 atoms): 417 s on 32 vCPUs (Intel Xeon 6975P-C).", "r²SCAN relaxation of the perfect supercell, and band edges in the primitive cell, in our DFT code (160 atoms): 12 s on one H200."]}